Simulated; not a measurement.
{"formula": "SrAg2SnSeS3", "space_group": "P1", "property": "Raman spectrum", "method": {"name": "harmonic modes at Γ, from force constants by displacements in r²SCAN+rVV10, and Born charges and Raman tensors by perturbation theory in r²SCAN, with Placzek's formula for a powder's areas at 532 nm and 300 K, off resonance", "program": "The DFT code, with our own scripts for the modes, their symmetries and their areas", "known_error": "In our tests on 40 insulators, half of 110 measured Raman lines were met within 1.4%, and nine in ten within 7%; the line of largest area was the one that is measured strongest in 8 of 10 crystals (whose spectra we took from memory), and no efficiency was set against a measured one."}, "notes": ["Strongest means of largest area. Widths aren't calculated, and a narrow line may stand taller.", "Only a few kinds of bond are examined in naming a mode's motion, so it may also stretch others.", "Stability away from Γ wasn't calculated.", "The values leave out spin–orbit coupling.", "The remaining notes are on the crystal's structure and ground state.", "r²SCAN+rVV10 puts Cu's and Ag's filled d levels too high, so such a compound's gap is typically 0.6 to 1.1 eV too narrow, and can close."], "caution": "Some of these results are doubtful; see the notes after them.", "values": {"lines_allowed_by_symmetry": 21, "strongest_line_cm-1": 336, "strongest_line_percent_of_area": 35, "strongest_line_efficiency_1e-9_per_cm_per_sr": 4700, "total_efficiency_1e-9_per_cm_per_sr": 13000, "lines": [{"frequency_cm-1": 47, "symmetry": "A", "area_percent_of_strongest": null, "kinetic_energy_and_motion": "Ag 57%, Se 18%, Sr 17%"}, {"frequency_cm-1": 49, "symmetry": "A", "area_percent_of_strongest": null, "kinetic_energy_and_motion": "Ag 61%"}, {"frequency_cm-1": 54, "symmetry": "A", "area_percent_of_strongest": 1, "kinetic_energy_and_motion": "Sr 45%, Ag 35%"}, {"frequency_cm-1": 62, "symmetry": "A", "area_percent_of_strongest": 8, "kinetic_energy_and_motion": "Ag 50%, Sr 25%"}, {"frequency_cm-1": 69, "symmetry": "A", "area_percent_of_strongest": 13, "kinetic_energy_and_motion": "Ag 97%"}, {"frequency_cm-1": 73, "symmetry": "A", "area_percent_of_strongest": 2, "kinetic_energy_and_motion": "Sr 58%, Sn 27%"}, {"frequency_cm-1": 87, "symmetry": "A", "area_percent_of_strongest": 6, "kinetic_energy_and_motion": "Ag 77%"}, {"frequency_cm-1": 101, "symmetry": "A", "area_percent_of_strongest": 5, "kinetic_energy_and_motion": "Sr 22%, Ag 21%, Sn 21%"}, {"frequency_cm-1": 114, "symmetry": "A", "area_percent_of_strongest": 4, "kinetic_energy_and_motion": "Sr 43%, Sn 29%"}, {"frequency_cm-1": 120, "symmetry": "A", "area_percent_of_strongest": 5, "kinetic_energy_and_motion": "Se 47%, Sr 22%"}, {"frequency_cm-1": 132, "symmetry": "A", "area_percent_of_strongest": 2, "kinetic_energy_and_motion": "S 80%"}, {"frequency_cm-1": 137, "symmetry": "A", "area_percent_of_strongest": 2, "kinetic_energy_and_motion": "S 83%"}, {"frequency_cm-1": 161, "symmetry": "A", "area_percent_of_strongest": 4, "kinetic_energy_and_motion": "S 73%, Sn 17%"}, {"frequency_cm-1": 167, "symmetry": "A", "area_percent_of_strongest": 22, "kinetic_energy_and_motion": "Se 55%, S 23%, Ag 21%"}, {"frequency_cm-1": 215, "symmetry": "A", "area_percent_of_strongest": 24, "kinetic_energy_and_motion": "S 89%; stretches Ag–S"}, {"frequency_cm-1": 228, "symmetry": "A", "area_percent_of_strongest": 46, "kinetic_energy_and_motion": "Se 50%, Sn 28%, S 17%"}, {"frequency_cm-1": 251, "symmetry": "A", "area_percent_of_strongest": 22, "kinetic_energy_and_motion": "S 65%, Ag 16%, Se 16%; stretches Ag–S"}, {"frequency_cm-1": 261, "symmetry": "A", "area_percent_of_strongest": 10, "kinetic_energy_and_motion": "S 82%; stretches Ag–S"}, {"frequency_cm-1": 336, "symmetry": "A", "area_percent_of_strongest": 100, "kinetic_energy_and_motion": "S 92%; stretches Sn–S"}, {"frequency_cm-1": 351, "symmetry": "A", "area_percent_of_strongest": 5, "kinetic_energy_and_motion": "S 81%, Sn 19%; stretches Sn–S"}, {"frequency_cm-1": 352, "symmetry": "A", "area_percent_of_strongest": 6, "kinetic_energy_and_motion": "S 81%, Sn 19%; stretches Sn–S"}], "optical_modes_by_where_symmetry_allows_them": {"Raman and infrared": "21A"}, "mean_electronic_permittivity": 6.71}, "structure": {"cell": {"a": 6.285, "b": 6.317, "c": 6.347, "alpha": 111.69, "beta": 113.09, "gamma": 103.3}, "sites": [["Ag", "1a", 0, 0, 0], ["Ag", "1a", 0.3934, 0.3636, -0.0029], ["Sr", "1a", 0.193, 0.6754, 0.5077], ["Sn", "1a", 0.6808, 0.1618, 0.4901], ["Se", "1a", 0.0678, 0.551, 0.9087], ["S", "1a", 0.3046, 0.1856, 0.489], ["S", "1a", 0.6654, 0.1482, 0.1009], ["S", "1a", 0.7125, 0.7953, 0.5051]], "relaxed_in": "r²SCAN+rVV10", "starting_structure": "a calculated one from the Open Quantum Materials Database"}, "ground_state": {"method": "r²SCAN+rVV10", "program": "dft", "energy_above_hull_meV_per_atom": 29, "magnetic_order": "none"}, "notes_on_the_results": {"notes": ["Its lines under 50 cm⁻¹ aren't counted among the strongest, in the shares or in the efficiencies. They lie close to the laser's own line, and their areas go nearly as the inverse square of an unsure frequency. As calculated, and in percent of the strongest line above 50 cm⁻¹, those areas are 7 at 47 and 4 at 49 cm⁻¹.", "In the vibration at 336 cm⁻¹, with the largest move of an atom taken as 0.1 Å, the first-order changes of length include +0.08 to +0.11 Å for Sn–S (2.40 Å long), −0.04 to −0.01 Å for Ag–S (2.46 to 2.79 Å long, and changing most at 2.76), −0.03 Å for Sn–Se (2.52 Å long) and −0.05 to +0.01 Å for Sr–S (3.19 to 3.30 Å long, and changing most at 3.27).", "For the three strongest lines above 50 cm⁻¹, the sites with at least 15% of the kinetic energy are: S3 (40%), S1 (30%) and S2 (22%) in the A line at 336 cm⁻¹; Se (50%) and Sn (28%) in the A line at 228 cm⁻¹; S1 (47%) and S3 (41%) in the A line at 215 cm⁻¹. An element's sites are numbered in the structure's order.", "With a least direct gap of only 0.98 eV in r²SCAN+rVV10, the Raman strengths are rough, and in our test a gap of 1.2 eV gave ZnO the wrong strongest line. They grow fast as a gap narrows, so any error in the gap shows in them, and a laser of 2.33 eV that is near the real gap, or above it, gives other strengths, by resonance.", "Polar modes are given at their transverse frequencies, with only the Raman area that is scattered within about 15 cm⁻¹ of those. Their longitudinal and oblique waves scatter at other frequencies, up to 370 cm⁻¹, and are left out of the lines, the total and the shares."]}, "run_times": {"this_property": ["r²SCAN+rVV10 finite-difference Γ-point phonons with their ground state (8 atoms, 5×5×5 k-mesh): 3.6 min on 16 vCPUs (Intel Xeon).", "r²SCAN DFPT permittivity and Born charges with their ground state (8 atoms, 5×5×5 k-mesh, further k-points of its own for the field's response): 54 s on 16 vCPUs (AMD EPYC).", "r²SCAN DFPT Raman tensors and χ⁽²⁾ with their ground state (8 atoms, 4×4×4 k-mesh, 7×7×7 k-mesh for the density and further k-points of its own for the field's response): 11 min on 16 vCPUs (Intel Xeon).", "Together these used 4.2 vCPU-hours."]}}